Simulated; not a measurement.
{"formula": "MnCo10B3", "space_group": "Fm-3m", "property": "relaxed structure and formation energy", "method": {"name": "r²SCAN", "program": "dft", "known_error": "On magnetic metals in our tests, it missed measured formation enthalpies by 0.08 eV per atom and volumes by 2% on average. Its competing phases and elements may have used any of our builds. Put on one zero, their energies agreed within 0.13 meV per atom in nine of ten, but about one magnetic run in fifty ended in another state."}, "notes": ["A learned potential took the relaxation's first steps, and DFT finished it. No distortion of lower symmetry was looked for, except any that an order of spins or orbitals brings, so the crystal may be unstable against one.", "The hull is built from a list of measured and predicted phases of these elements, in the same method. Most of those were relaxed by a learned potential and then loosely by DFT, which in a few left the potential's cell as it was.", "In our tests the cohesive energies of 22 transition metals missed by 0.4 eV per atom on average, and a compound carries its elements' errors in proportion.", "The states at the Fermi level are averaged over about 0.1 eV.", "A label such as Co1 counts that element's sites, in the structure's order.", "Our list of phases has no other structure of this formula, so none was compared.", "r²SCAN puts the magnetic metals Cr, Fe and Co too low in energy beside many of their compounds, so one that has been made can seem unstable, most of all where that element is among its competing phases. In our tests, the formation energies of CoSb, Co₂P, Zr₂Co, HfCo₂, FeGe, FeSi and Cr₃Si lay about 0.1 to 0.2 eV per atom above measured ones, but those of Pt's alloys with Cr or Fe (CrPt₃, FePt, FePt₃ and Fe₃Pt) lay about as far below.", "r²SCAN can give a metal moments that are too large, or that the real one lacks, and can choose the wrong order."], "values": {"formation_energy_eV_per_atom": -0.084, "energy_above_hull_meV_per_atom": 78, "cohesive_energy_eV_per_atom": 5.02, "band_gap_eV": 0.0, "states_at_fermi_level_per_eV_per_atom": 0.88, "unenhanced_sommerfeld_coefficient_mJ_per_K2_per_mol_of_atoms": 2.07, "density_g_per_cm3": 8.06, "volume_Å3_per_atom": 9.96, "magnetic_order": "ferromagnetic", "kind_of_order_is_decided_in_this_method": true, "net_moment_μB_per_formula_unit": 17.42, "dimensions_of_bonding": 3, "is_polar": false, "nearest_neighbours_Å": {"Co–B": 2.03, "Mn–Co": 2.37}, "neighbours": {"Mn": "16 Co (4 at 2.37 and 12 at 2.86 Å)", "Co1": "3 B at 2.03 Å, 1 Mn at 2.37 Å and 9 Co (3 at 2.45 and 6 at 2.58 Å)", "Co2": "2 B at 2.10 Å (157° apart), 9 Co (1 at 2.40, 4 at 2.47 and 4 at 2.58 Å) and 2 Mn at 2.86 Å", "B": "8 Co (4 at 2.03 and 4 at 2.10 Å) [BCo₈ square antiprism]"}, "lowest_mixture_of_other_formulas": [{"formula": "Co", "share_of_atoms": 0.5}, {"formula": "CoB", "space_group": "Pnma", "share_of_atoms": 0.286, "formation_energy_eV_per_atom": -0.287, "structure_is_from": "the Materials Project"}, {"formula": "MnCoB", "space_group": "Pmma", "share_of_atoms": 0.214, "formation_energy_eV_per_atom": -0.376, "structure_is_from": "Alexandria"}], "energy_above_that_mixture_meV_per_atom": 78}, "structure": {"cell": {"a": 10.372}, "sites": [["Mn", "8c", 0.25, 0.25, 0.25], ["Co", "32f", 0.3817, 0.3817, 0.3817], ["Co", "48h", 0, 0.1682, 0.1682], ["B", "24e", 0.28, 0, 0]], "relaxed_in": "r²SCAN", "before_relaxation": {"source": "a calculated one from the Alexandria database", "space_group": "Fm-3m", "cell": {"a": 10.386}, "sites": [["Mn", "8c", 0.25, 0.25, 0.25], ["Co", "32f", 0.3812, 0.3812, 0.3812], ["Co", "48h", 0, 0.1684, 0.1684], ["B", "24e", 0.2764, 0, 0]]}}, "notes_on_the_results": {"notes": ["The formation energy is relative to antiferromagnetic δ-Mn (lower in r²SCAN than its usual form), ferromagnetic fcc Co (lower in r²SCAN than its usual form) and α-rhombohedral B."]}, "run_times": {"relaxation_and_ground_state": ["The learned potential PET-OMat, first guess at the structure, which DFT may not use (28 atoms): 8 s on 4 vCPUs (AMD EPYC).", "r²SCAN single point, 6 runs (28 atoms, spin-polarised): from 15 s (4×4×4 k-mesh) to 3.9 min (7×7×7 k-mesh) on 4 vCPUs, summing to 9.9 min.", "r²SCAN single point (28 atoms, 6×6×6 k-mesh, spin-polarised, light settings): 15 s on 16 vCPUs (AMD EPYC).", "r²SCAN single point (56 atoms, 108 k-points, spin-polarised, light settings): 5 s on one H100 GPU.", "r²SCAN relaxation (28 atoms, 5×5×5 k-mesh, spin-polarised, 7 steps): 41 s on 4 vCPUs (Intel Xeon 6975P-C).", "r²SCAN relaxation (28 atoms, 5×5×5 k-mesh, spin-polarised, 6 steps): 40 s on 16 vCPUs (AMD EPYC).", "r²SCAN single point, with its SCF unconverged, 2 runs (28 atoms, 6×6×6 k-mesh, spin-polarised, light settings): 3.3 to 16 min each on 4 vCPUs.", "r²SCAN single point, with its SCF unconverged (28 atoms, 6×6×6 k-mesh, spin-polarised, light settings): 13 min on 16 vCPUs (AMD EPYC).", "r²SCAN single point, 3 runs (28 atoms, 6×6×6 k-mesh, spin-polarised, light settings): 3.5 to 13 min each on 16 vCPUs (AMD EPYC), summing to 29 min.", "r²SCAN single point, 3 runs (28 atoms, 6×6×6 k-mesh, spin-polarised, light settings): 2.5 to 61 min each on 32 vCPUs, summing to 1.8 h.", "r²SCAN single point (28 atoms, 6×6×6 k-mesh, spin-polarised, light settings): 3.1 min on 4 vCPUs (Intel Xeon 6975P-C).", "r²SCAN relaxation, with its SCF unconverged (28 atoms, 5×5×5 k-mesh, spin-polarised): 9.4 min on 16 vCPUs (Intel Xeon).", "r²SCAN relaxation (28 atoms, 5×5×5 k-mesh, spin-polarised, 7 steps): 20 min on 32 vCPUs (AMD EPYC).", "r²SCAN single point with band energies (28 atoms, 7×7×7 k-mesh, bands at 47 k-points, spin-polarised): 99 s on 4 vCPUs (Intel Xeon 6975P-C).", "Together these used 85 vCPU-hours and 5 s of an H100."]}}